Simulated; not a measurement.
{"reaction": "BiCl2(OtBu) → BiCl2 + OtBu", "what": "Loss of OtBu from (tert-butoxo)dichlorobismuth as a radical, in the gas", "ligands": {"OtBu": "tert-butoxo"}, "about": "Each species is calculated as one uncharged molecule in vacuum, in its lowest form found, whatever its form in a real solid, liquid or vapour. Molecules are chosen to fill series, and some have never been made.", "series": ["Loss of OtBu from MCl2(OtBu) as a radical, in the gas", "Loss of X from BiCl2X as a radical, in the gas", "Loss of OtBu from Bi(OtBu)Z2 as a radical, in the gas"], "method": {"program": "The DFT code, in Gaussian basis sets, with all electrons and scalar relativity (X2C).", "structures": "Shapes, conformers and spins were searched with the learned potential OrbMol-v2. The lowest few of each spin were then relaxed in PBE0-D3(BJ), which also gave the harmonic vibrations. That used x2c-TZVPPall on C and H, and the energies' basis on other atoms.", "energies": "Single points on those structures, each with a search for lower electronic states, in x2c-TZVPPall (quadruple zeta from K on) with added diffuse functions, and with no counterpoise correction. Open shells are unrestricted, and so is a singlet where that lowers it. Each species has the spin that is lowest in ωB97M-V, which is the main method. ωB97M(2) is a double hybrid.", "CCSD(T)": "On restricted Hartree–Fock orbitals, in x2c-TZVPPall, plus MP2's change on going to x2c-QZVPPall with added diffuse functions. Hf to Hg instead have cc-pwCVTZ-PP and cc-pwCVQZ-PP, with core potentials. The valence is correlated, with any shells just under it, and the rest is frozen. It isn't extrapolated to a complete basis.", "thermal_terms": "An ideal gas at 1 bar, of rigid rotors with PBE0-D3(BJ)'s unscaled harmonic vibrations. The entropy of modes under about 100 cm⁻¹ is damped by Grimme's formula. Only one conformer counts, so entropies and free energies of floppy molecules are rough. All the methods share these terms, and the spin–orbit shift.", "charges_and_bond_orders": "Intrinsic charges and spin populations come from the DFT code's own form of intrinsic atomic orbitals, and bond orders are Wiberg–Mayer indices in similar orbitals.", "spin_orbit_coupling": "Its shift is that of self-consistent two-component PBE0, in a triple-zeta basis with spin–orbit core potentials on heavy atoms. A light degenerate radical has its first-order lowering instead, and a free F, Cl or Br atom has its hydride's shift plus that lowering (an atom's from the DFT code's built-in PBE atom)."}, "check_against_measurements": "This reaction counts as unchecked, as the check had too few cases like it. On 36 measured main-group bond enthalpies (nearly all to H, halogens or alkyls, and none of them to Ga or In), ωB97M-V is off by a mean of 10 kJ/mol (3.1%), and passes the marks that were set beforehand.", "check_of_the_search": "Of 139 random reactions that were searched again, with 2.5 times the effort and other random starts, 0 of 263 species and 2 of 32 saddles came out over 4 kJ/mol lower. The largest fall in a barrier was 41 kJ/mol (13%). The reaction enthalpies moved by a mean of 0.1 kJ/mol (0.04%). That leaves out 1 whose repeat hadn't ended.", "products_less_reactants": {"enthalpy_at_298_K_kJ_per_mol": {"ωB97M-V": 249.9, "PBE0-D3(BJ)": 242.6, "r²SCAN-D4": 241.8, "ωB97M(2)": 264.9, "CCSD(T)": 264.3}, "agreement": "The 5 values agree on its sign. They span 23 kJ/mol, or 9% of ωB97M-V's.", "its_parts_kJ_per_mol": {"ωB97M-V electronic energy": 281.4, "spin–orbit shift": -23.2, "PBE0-D3(BJ) zero-point energy": -9.0, "heating to 298 K": 0.6}, "PBE0-D3(BJ)_entropy_at_298_K_J_per_mol_K": 182, "ωB97M-V_Gibbs_energy_at_1_bar_kJ_per_mol": {"298 K": 196, "500 K": 156, "700 K": 118}, "D3(BJ)_dispersion's_part_of_PBE0's_value_kJ_per_mol": 18.5}, "the_broken_bond_in_PBE0-D3(BJ)": {"ligand": "OtBu", "distances_Å": {"Bi–O": 2.02}, "bond_order": 0.82, "relaxed_force_constant_N_per_m": 293, "ligand's_intrinsic_charge_e": -0.43, "ligand's_Bader_charge_e": -0.55, "electronic_energy_to_part_the_unrelaxed_fragments_kJ_per_mol": 280, "their_relaxation_afterwards_kJ_per_mol": {"the rest": -1, "the ligand": -6}}, "ceilings_on_the_rate": {"method": "A rough ceiling, as no path was searched: the equilibrium constant, times the rate at which the two products would rejoin if every collision of hard spheres 5 Å across did so, and at most kT/h. A barrier to rejoining, a change of spin or the need to line up makes the real rate lower, perhaps by powers of ten. It's the forward rate alone, in the high-pressure limit, so a small molecule at a reactor's pressure can be far slower, and a surface far faster. The rates aren't checked against measurements, and an error of 10 kJ/mol changes one 8-fold at 300 °C. The methods share their entropies, whose error can be tenfold too, and isn't in the spread.", "200 °C": {"log10_of_the_rate_per_s": {"ωB97M-V": -8.1, "PBE0-D3(BJ)": -7.3, "r²SCAN-D4": -7.3, "ωB97M(2)": -9.8, "CCSD(T)": -9.7}, "spread_across_methods_in_powers_of_ten": 2.5, "in_ωB97M-V": {"set_by": "the products' parting", "ΔH_kJ_per_mol": 248, "log10_of_the_prefactor_of_exp(−ΔH/RT)_per_s": 19.2}}, "300 °C": {"log10_of_the_rate_per_s": {"ωB97M-V": -3.3, "PBE0-D3(BJ)": -2.7, "r²SCAN-D4": -2.6, "ωB97M(2)": -4.7, "CCSD(T)": -4.6}, "spread_across_methods_in_powers_of_ten": 2.1, "in_ωB97M-V": {"set_by": "the products' parting", "ΔH_kJ_per_mol": 247, "log10_of_the_prefactor_of_exp(−ΔH/RT)_per_s": 19.2}}, "400 °C": {"log10_of_the_rate_per_s": {"ωB97M-V": 0.1, "PBE0-D3(BJ)": 0.6, "r²SCAN-D4": 0.7, "ωB97M(2)": -1.1, "CCSD(T)": -1.0}, "spread_across_methods_in_powers_of_ten": 1.8, "in_ωB97M-V": {"set_by": "the products' parting", "ΔH_kJ_per_mol": 245, "log10_of_the_prefactor_of_exp(−ΔH/RT)_per_s": 19.1}}}, "species": [{"species": "BiCl2(OtBu)", "name": "(tert-butoxo)dichlorobismuth", "formula": "C4H9BiCl2O", "spin": "singlet", "starts_relaxed": {"by the learned potential": 32, "by DFT, until clearly higher": 1}, "in_PBE0-D3(BJ)": {"bonds_to_the_centre": [{"ligand": "Cl", "count": 2, "distances_Å": {"Bi–Cl": 2.446}, "bond_order": 0.8, "relaxed_force_constant_N_per_m": 182, "ligand's_intrinsic_charge_e": -0.42}, {"ligand": "OtBu", "count": 1, "distances_Å": {"Bi–O": 2.02}, "bond_order": 0.82, "relaxed_force_constant_N_per_m": 293, "ligand's_intrinsic_charge_e": -0.43}], "angles_degrees": {"Cl–Bi–Cl": [97], "Cl–Bi–O": [101, 102]}, "centre's_charge_e": {"intrinsic": 1.26, "Bader": 1.66}, "dipole_moment_D": 2.71, "highest_filled_level_eV": -8.08, "orbital_gap_eV": 6.28, "zero_point_energy_kJ_per_mol": 334.8, "entropy_at_298_K_J_per_mol_K": 459, "strongest_harmonic_infrared_bands_[cm⁻¹,km/mol]": [[313, 68], [961, 187], [1205, 149], [3053, 47], [3141, 64]], "atoms_Å": "Bi 0.000 0.000 0.000; Cl 1.265 -1.816 1.042; Cl -2.020 -0.226 1.367; C -0.978 -2.396 -3.467; C -1.434 -1.950 -2.087; C -2.857 -1.417 -2.138; C -1.317 -3.094 -1.095; O -0.552 -0.872 -1.736; H 0.050 -2.758 -3.428; H -1.617 -3.199 -3.839; H -1.025 -1.561 -4.169; H -3.544 -2.195 -2.477; H -2.919 -0.577 -2.832; H -3.180 -1.082 -1.152; H -1.631 -2.784 -0.096; H -1.958 -3.922 -1.402; H -0.289 -3.453 -1.039"}}, {"species": "BiCl2", "name": "bismuth dichloride", "formula": "BiCl2", "spin": "doublet", "⟨S²⟩_in_ωB97M-V": 0.753, "starts_relaxed": {"by the learned potential": 8, "by DFT, until clearly higher": 3}, "in_PBE0-D3(BJ)": {"bonds_to_the_centre": [{"ligand": "Cl", "count": 2, "distances_Å": {"Bi–Cl": 2.427}, "bond_order": 0.91, "relaxed_force_constant_N_per_m": 201, "ligand's_intrinsic_charge_e": -0.38}], "angles_degrees": {"Cl–Bi–Cl": [99]}, "centre's_charge_e": {"intrinsic": 0.76, "Bader": 1.06}, "centre's_intrinsic_spin_population": 0.92, "dipole_moment_D": 3.56, "highest_filled_level_eV": -6.25, "orbital_gap_eV": 2.89, "zero_point_energy_kJ_per_mol": 4.7, "entropy_at_298_K_J_per_mol_K": 319, "strongest_harmonic_infrared_bands_[cm⁻¹,km/mol]": [[106, 2], [327, 71], [347, 27]], "atoms_Å": "Bi 0.000 0.000 0.000; Cl 1.203 -1.969 0.754; Cl -2.207 -0.580 0.827"}}, {"species": "OtBu", "name": "tert-butoxyl radical", "formula": "C4H9O", "smiles": "CC(C)(C)[O]", "spin": "doublet", "⟨S²⟩_in_ωB97M-V": 0.754}], "run_times": ["search over shapes, conformers and spins, with the learned potential OrbMol-v2, 3 runs (3 to 17 atoms): 9 to 87 s each on 4 vCPUs (AMD EPYC, Intel Xeon).", "PBE0-D3(BJ) relaxations and vibrations, in the DFT code (17 atoms): 277 s on 8 vCPUs (AMD EPYC).", "single points in four functionals, with PBE0's charges and bond orders, in the DFT code (17 atoms): 193 s on 8 vCPUs (AMD EPYC).", "PBE0-D3(BJ) relaxations and vibrations, in the DFT code, 2 runs (3 to 14 atoms): 50 to 240 s each on 4 vCPUs (AMD EPYC).", "single points in four functionals, with PBE0's charges and bond orders, in the DFT code, 2 runs (3 to 14 atoms): 51 to 85 s each on 4 vCPUs (AMD EPYC).", "PBE0 single points without and with spin–orbit coupling, in the DFT code (17 atoms): 20 s on 8 vCPUs (AMD EPYC).", "CCSD(T) in a triple-zeta basis, and MP2 in a quadruple-zeta one, in the DFT code (17 atoms): 266 s on 32 vCPUs (AMD EPYC).", "PBE0 single points without and with spin–orbit coupling, in the DFT code, 2 runs (3 to 14 atoms): 20 to 50 s each on 4 vCPUs (AMD EPYC).", "CCSD(T) in a triple-zeta basis, and MP2 in a quadruple-zeta one, in the DFT code (3 atoms): 29 s on 8 vCPUs (AMD EPYC).", "CCSD(T) in a triple-zeta basis, and MP2 in a quadruple-zeta one, in the DFT code (14 atoms): 158 s on 16 vCPUs (AMD EPYC).", "PBE0-D3(BJ) single points of the two unrelaxed fragments, in the DFT code (3 atoms): 15 s on 8 vCPUs (AMD EPYC)."]}